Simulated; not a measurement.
{"formula": "BaCu2Se2", "space_group": "Pnma", "property": "phonon spectrum", "method": {"name": "harmonic phonons by finite displacements in r²SCAN", "program": "The DFT code for the forces and phonopy 4.13 for the interpolation, with our own scripts for the force constants and sums", "known_error": "In our tests of r²SCAN on insulators without moments, the highest optical frequency at Γ, without any longitudinal shift, was typically 1.3% from the measured one (91 crystals) and the entropy at 298 K 1.2% (62), with nine in ten within about 6 and 4%, but one soft polar mode was 30% too low."}, "notes": ["The force constants are from frozen waves at 9 distinct wavevectors, on a superlattice that is at least 16 Å across.", "The LO–TO splitting is from Born charges and ε∞ found by perturbation theory with r²SCAN.", "The sums over the modes are given whether or not the crystal survives to each temperature, and leave out anharmonicity and thermal expansion.", "An instability between the calculated wavevectors could be missed, as could a weak one to a uniform strain.", "The Debye temperature is that of a Debye spectrum with the same mean frequency, and can lie far from the usual one, which rests on the sound waves.", "The dispersion's lines are in the reciprocal axes of the conventional cell, and run from Γ up to the wave that doubles the primitive cell. A point with * is interpolated, which is least sure for the lowest branches, and can make a real mode imaginary. At ζ = 0 the longitudinal modes have their shift for that direction.", "Wavevectors q are in the reciprocal axes of the conventional cell.", "The remaining notes are on the crystal's structure and ground state.", "r²SCAN puts Cu's and Ag's filled d levels too high, so such a compound's gap is typically 0.6 to 1.1 eV too narrow, and can close."], "values": {"has_imaginary_modes": false, "highest_frequency_cm-1": 197, "optical_frequencies_at_gamma_cm-1": [47, 51, 54, 54, 58, 61, 62, 62, 63, 63, 66, 67, 71, 73, 74, 79, 80, 84, 86, 88, 89, 91, 91, 93, 98, 99, 99, 102, 105, 112, 113, 114, 114, 117, 124, 128, 131, 135, 139, 140, 145, 146, 151, 154, 158, 160, 162, 178, 180, 180, 180, 181, 186, 189, 189, 190, 196], "frequencies_at_zone_boundary_cm-1": {"q = (0, 0, 1/2)": [31, 31, 31, 31, 57, 57, 60, 60, 60, 60, 62, 62, 64, 64, 72, 72, 76, 76, 80, 80, 81, 81, 83, 83, 91, 91, 92, 92, 100, 100, 106, 106, 111, 111, 113, 113, 114, 114, 135, 135, 140, 140, 142, 142, 149, 149, 163, 163, 168, 168, 180, 180, 180, 180, 187, 187, 189, 189, 193, 193], "q = (1/2, 0, 0)": [33, 33, 38, 38, 53, 53, 56, 56, 58, 58, 61, 61, 63, 63, 65, 65, 76, 76, 83, 83, 84, 84, 86, 86, 91, 91, 93, 93, 98, 98, 110, 110, 113, 113, 118, 118, 120, 120, 129, 129, 140, 140, 144, 144, 152, 152, 159, 159, 162, 162, 179, 179, 180, 180, 184, 184, 189, 189, 192, 192], "q = (1/2, 0, 1/2)": [40, 40, 44, 44, 45, 45, 47, 47, 60, 60, 64, 64, 72, 72, 75, 75, 81, 81, 81, 81, 83, 83, 86, 86, 88, 88, 91, 91, 94, 94, 100, 100, 114, 114, 115, 115, 119, 119, 128, 128, 140, 140, 142, 142, 151, 151, 162, 162, 173, 173, 176, 176, 180, 180, 185, 185, 189, 189, 192, 192], "q = (0, 1/2, 1/2)": [57, 57, 60, 60, 64, 64, 68, 68, 70, 70, 77, 77, 78, 78, 80, 80, 80, 80, 82, 82, 90, 90, 91, 91, 94, 94, 97, 97, 103, 103, 112, 112, 128, 128, 130, 130, 134, 134, 135, 135, 142, 142, 147, 147, 156, 156, 162, 162, 173, 173, 174, 174, 182, 182, 184, 184, 192, 192, 192, 192], "q = (1/2, 1/2, 0)": [58, 58, 58, 58, 69, 69, 69, 69, 72, 72, 72, 72, 76, 76, 76, 76, 84, 84, 84, 84, 88, 88, 88, 88, 97, 97, 97, 97, 108, 108, 108, 108, 127, 127, 127, 127, 136, 136, 136, 136, 144, 144, 144, 144, 158, 158, 158, 158, 174, 174, 174, 174, 183, 183, 183, 183, 192, 192, 192, 192], "q = (1/2, 1/2, 1/2)": [59, 59, 59, 59, 62, 62, 62, 62, 75, 75, 75, 75, 80, 80, 80, 80, 83, 83, 83, 83, 92, 92, 92, 92, 94, 94, 94, 94, 108, 108, 108, 108, 128, 128, 128, 128, 136, 136, 136, 136, 143, 143, 143, 143, 158, 158, 158, 158, 174, 174, 174, 174, 183, 183, 183, 183, 192, 192, 192, 192], "q = (0, 1/2, 0)": [60, 60, 63, 63, 64, 64, 70, 70, 70, 70, 74, 74, 77, 77, 81, 81, 81, 81, 81, 81, 86, 86, 88, 88, 98, 98, 100, 100, 103, 103, 112, 112, 126, 126, 129, 129, 135, 135, 136, 136, 143, 143, 146, 146, 158, 158, 161, 161, 172, 172, 174, 174, 181, 181, 184, 184, 191, 191, 193, 193]}, "dispersion_cm-1": {"(ζ, 0, 0)": {"ζ = 0": [0, 0, 0, 47, 51, 54, 54, 58, 61, 62, 62, 63, 63, 67, 67, 71, 73, 75, 79, 80, 84, 86, 88, 89, 91, 93, 93, 98, 99, 102, 105, 112, 113, 113, 114, 114, 117, 125, 128, 135, 139, 140, 145, 146, 149, 151, 157, 158, 160, 162, 178, 180, 180, 180, 183, 186, 189, 189, 190, 196], "ζ = 1/4*": [18, 20, 30, 47, 48, 50, 55, 58, 58, 59, 60, 64, 64, 64, 65, 74, 74, 78, 80, 80, 84, 85, 86, 89, 92, 93, 93, 95, 98, 98, 109, 111, 113, 114, 114, 115, 118, 124, 128, 136, 139, 139, 140, 147, 151, 152, 158, 158, 161, 162, 178, 180, 180, 180, 184, 186, 189, 189, 190, 195], "ζ = 1/2": [33, 33, 38, 38, 53, 53, 56, 56, 58, 58, 61, 61, 63, 63, 65, 65, 76, 76, 83, 83, 84, 84, 86, 86, 91, 91, 93, 93, 98, 98, 110, 110, 113, 113, 118, 118, 120, 120, 129, 129, 140, 140, 144, 144, 152, 152, 159, 159, 162, 162, 179, 179, 180, 180, 184, 184, 189, 189, 192, 192]}, "(0, ζ, 0)": {"ζ = 0": [0, 0, 0, 47, 51, 54, 54, 58, 61, 62, 62, 63, 63, 66, 67, 71, 73, 74, 79, 80, 84, 86, 88, 89, 91, 91, 94, 98, 99, 99, 102, 105, 112, 113, 114, 117, 124, 128, 131, 135, 139, 140, 140, 145, 146, 151, 154, 158, 160, 162, 178, 180, 180, 181, 186, 189, 189, 190, 193, 196], "ζ = 1/4*": [41, 43, 54, 56, 59, 63, 65, 67, 68, 68, 71, 71, 73, 75, 75, 77, 80, 82, 82, 84, 85, 87, 89, 92, 93, 95, 95, 97, 103, 103, 103, 108, 113, 116, 119, 120, 131, 132, 135, 135, 140, 143, 143, 145, 151, 152, 158, 160, 160, 165, 176, 179, 181, 181, 184, 187, 193, 193, 195, 196], "ζ = 1/2": [60, 60, 63, 63, 64, 64, 70, 70, 70, 70, 74, 74, 77, 77, 81, 81, 81, 81, 81, 81, 86, 86, 88, 88, 98, 98, 100, 100, 103, 103, 112, 112, 126, 126, 129, 129, 135, 135, 136, 136, 143, 143, 146, 146, 158, 158, 161, 161, 172, 172, 174, 174, 181, 181, 184, 184, 191, 191, 193, 193]}, "(0, 0, ζ)": {"ζ = 0": [0, 0, 0, 47, 51, 54, 54, 58, 62, 62, 62, 63, 63, 66, 67, 71, 73, 74, 79, 80, 84, 86, 88, 89, 91, 91, 93, 98, 99, 99, 105, 105, 112, 114, 114, 115, 117, 124, 130, 131, 135, 139, 140, 145, 146, 154, 158, 158, 162, 178, 180, 180, 180, 181, 186, 189, 189, 189, 190, 196], "ζ = 1/4*": [16, 17, 32, 41, 46, 55, 57, 57, 60, 62, 63, 63, 64, 68, 70, 71, 72, 75, 78, 79, 83, 84, 86, 90, 91, 91, 93, 93, 99, 99, 104, 107, 107, 113, 113, 114, 115, 120, 132, 134, 137, 139, 140, 144, 147, 154, 158, 160, 163, 175, 180, 180, 180, 181, 186, 188, 189, 189, 191, 195], "ζ = 1/2": [31, 31, 31, 31, 57, 57, 60, 60, 60, 60, 62, 62, 64, 64, 72, 72, 76, 76, 80, 80, 81, 81, 83, 83, 91, 91, 92, 92, 100, 100, 106, 106, 111, 111, 113, 113, 114, 114, 135, 135, 140, 140, 142, 142, 149, 149, 163, 163, 168, 168, 180, 180, 180, 180, 187, 187, 189, 189, 193, 193]}}, "density_of_states": {"bin_width_cm-1": 10, "percent_of_modes": [0, 0, 0, 1, 2, 6, 9, 10, 11, 9, 5, 5, 4, 7, 5, 5, 4, 4, 8, 5]}, "mean_frequency_cm-1": 114, "mean_frequency_by_element_cm-1": {"Ba": 90, "Cu": 101, "Se": 140}, "debye_temperature_of_the_mean_frequency_K": 220, "widest_gap_cm-1": 0, "zero_point_energy_meV_per_atom": 21.3, "vibrational_free_energy_meV_per_atom": {"50 K": 20, "100 K": 14, "200 K": -13, "298 K": -51, "600 K": -213, "1000 K": -488}, "vibrational_entropy_J_per_K_mol_atoms": {"50 K": 6.5, "100 K": 17.6, "200 K": 32.7, "298 K": 42.3, "600 K": 59.4, "1000 K": 72.1}, "isochoric_heat_capacity_J_per_K_mol_atoms": {"50 K": 11.8, "100 K": 19.7, "200 K": 23.4, "298 K": 24.2, "600 K": 24.8, "1000 K": 24.9}, "isochoric_specific_heat_at_298_K_J_per_g_K": 0.287, "mean_on_site_force_constant_N_per_m": {"Ba": 72, "Cu": 44, "Se": 100}, "rms_displacement_along_one_axis_at_298_K_Å": {"Ba": 0.099, "Cu": 0.133, "Se": 0.094}, "rms_displacement_along_one_axis_at_0_K_Å": {"Ba": 0.039, "Cu": 0.055, "Se": 0.042}, "rms_displacement_by_axis_at_298_K_Å": {"Ba": {"a": 0.111, "b": 0.093, "c": 0.094}, "Cu": {"a": 0.135, "b": 0.135, "c": 0.129}, "Se": {"a": 0.1, "b": 0.092, "c": 0.089}}}, "structure": {"cell": {"a": 9.576, "b": 4.198, "c": 10.783}, "sites": [["Ba", "4c", 0.2414, 0.25, 0.1772], ["Cu", "4c", 0.0555, 0.25, 0.8885], ["Cu", "4c", 0.0783, 0.25, 0.4572], ["Se", "4c", 0.341, 0.25, 0.4608], ["Se", "4c", 0.4788, 0.25, 0.8309]], "relaxed_in": "r²SCAN", "starting_structure": "a measured one from the Crystallography Open Database"}, "ground_state": {"method": "r²SCAN", "program": "dft", "energy_above_hull_meV_per_atom": 1, "magnetic_order": "none"}, "notes_on_the_results": {"notes": ["The optical frequencies at Γ are without the shift of the longitudinal modes, which takes none above the highest.", "The zone's boundary is listed only where a wave doubles the cell. The softest mode there has 36% of its kinetic energy on Cu, 33% on Se and 31% on Ba, and moves the atoms mostly along b. Cu moves furthest.", "The spectrum has no gap wider than 6 cm⁻¹.", "The remaining notes are on the crystal's structure and ground state.", "An estimate puts this formula's other structure higher. It rests on a stored DFT result in the DFT code's r²SCAN+D3, shifted by a fit to the scale of the DFT code's r²SCAN. Only the shift depends on a structure that a learned potential relaxed."]}, "run_times": {"this_property": ["r²SCAN single point, 20 runs (20 atoms, 192 k-points): 72 s to 11 min each on 4 vCPUs, summing to 93 min.", "r²SCAN single point, 68 runs: from 87 s (20 atoms, 192 k-points) to 9.4 min (80 atoms, 48 k-points) on 16 vCPUs, summing to 4.5 h.", "r²SCAN single point, 25 runs: from 6 s (40 atoms, 96 k-points) to 11 s (80 atoms, 48 k-points) on one H100 GPU, summing to 3.2 min.", "r²SCAN DFPT permittivity and Born charges with their ground state (20 atoms, 60 k-points, 220-point k-mesh for the density and further k-points of its own for the field's response): 8.2 min on 16 vCPUs (AMD EPYC).", "phonopy, phonon spectrum and thermal properties from given force constants (20 atoms): 4 s on 4 vCPUs (AMD EPYC).", "phonopy, phonon density of states from given force constants (20 atoms): 2 s on 4 vCPUs (AMD EPYC).", "phonopy, phonon dispersion from given force constants (20 atoms): 2 s on 4 vCPUs (AMD EPYC).", "Together these used 80 vCPU-hours and 3.2 min of an H100."]}}